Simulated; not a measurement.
{"material": "amorphous Si₄₆H₃₅N₁₉ at 1.956 g/cm³", "family": "covalent amorphous films", "design": {"base": "Si", "second": "N", "second_percent": 19, "third": "H", "third_percent": 35, "fourth": null, "fourth_percent": 0, "packing": 84}, "nominal_atomic_percent": {"H": 35.0, "N": 19.0, "Si": 46.0}, "method": "One cell of this glass, which learned potentials quenched from the melt and DFT then relaxed. One cell's values scatter about the glass's. Springs hindered gas molecules from forming while it was hot, and where there is Si they also hinder any O from bonding to C or H. The density is an input. So fast a quench leaves far more dangling bonds than a real film has, and the composition may really crystallise or unmix. VASP then calculated the cells in r²SCAN+rVV10 at one k-point, without spin. A cell counts as relaxed if no force is over 0.15 eV/Å. A learned potential proposes how the ions follow a strain or a field, and directions in which it slides are pinned. That can leave one cell's modulus a fifth too high. The moduli are Voigt's averages, an upper bound. Neighbours are counted within 0.4 Å of the sum of their covalent radii but not across four-membered rings, and their means are over the atoms other than hydrogen. The mean bond length averages each kind of bond's median, and leaves out bonds to hydrogen. The formation energy is from the elements' crystals and molecules, whose runs had their own cutoff and k-meshes, with no correction. The electrons' responses are plain r²SCAN's. The spectrum is of independent electrons on a finer mesh, with the empty bands raised by HSE06's shift. The index is at 633 nm, from ε∞ in a finite field, with that spectrum's dispersion. A defect's absorption can pull a cell's index below √ε∞.", "check_against_measurements": {"summary": "Against measurements on deposited films, at their measured densities, this method's mean error, and its root-mean-square error in a change, were: Young's modulus 15% high and 31% (9 cases, and 4 with no value); index 31% high and 76% (10 cases, and 7 with no value); dielectric constant κ 4% low and 23% (13 cases, and 1 with no value). Over amorphous materials of all sorts, they were 1% high and 2% for 50 bond lengths, and 1% high and 13% for 53 coordination numbers. The index did no better than predicting no change. No formation energy or thermal conductivity was compared.", "properties": {"Young's modulus": {"bar": "missed, with an error in a change of 31%, against a bar of 22% and 143% for predicting no change", "least_change_taken_as_resolved": "37%"}, "dielectric constant κ": {"bar": "missed, with an error in a change of 23%, against a bar of 15% and 40% for predicting no change", "least_change_taken_as_resolved": "27%"}, "mean bond length": {"bar": "missed, with an error in a change of 2.7% among films, against a bar of 2% and 22% for predicting no change", "least_change_taken_as_resolved": "4%"}, "mean coordination number": {"bar": "missed, with an error in a change of 13% (15% among films), against a bar of 10% and 69% for predicting no change", "least_change_taken_as_resolved": "17%"}}, "failed": {"refractive index": "an error in a change of 76%, against a bar of 3.5% and 18% for predicting no change"}}, "atoms_in_the_cell": {"H": 45, "N": 25, "Si": 60}, "density_g_per_cm3": 1.956, "youngs_modulus_gpa": 71.338, "mean_coordination": 3.706, "mean_bond_length_angstrom": 2.022, "formation_energy_ev_per_atom": -0.236, "pressure_gpa": -0.154, "bulk_modulus_gpa": 47.539, "shear_modulus_gpa": 28.538, "failures": [], "structure_from_the_learned_potential": {"cubic_cell_side_angstrom": 12.088, "positions_angstrom": {"H": [[5.062, 9.613, 8.439], [11.192, 6.672, 6.18], [1.106, 8.342, 0.735], [6.825, 1.463, 10.058], [8.85, 8.133, 7.757], [10.598, 5.562, 3.929], [4.236, 5.818, 10.543], [5.314, 9.012, 5.459], [1.967, 2.336, 3.619], [6.281, 6.471, 9.923], [4.154, 11.788, 4.703], [6.683, 1.982, 2.293], [9.656, 10.149, 0.658], [8.367, 3.243, 2.488], [3.188, 0.047, 2.561], [7.195, 4.066, 6.906], [6.833, 2.348, 4.71], [9.916, 12.008, 7.059], [2.177, 2.63, 6.155], [11.686, 10.088, 1.548], [2.186, 0.172, 0.363], [8.87, 5.524, 1.956], [7.972, 9.664, 4.322], [7.995, 6.115, 8.717], [11.95, 7.914, 2.572], [12.085, 0.344, 3.46], [2.359, 9.846, 2.37], [6.816, 9.78, 7.226], [10.516, 9.225, 5.812], [0.589, 3.762, 4.747], [8.898, 10.466, 8.178], [11.688, 6.957, 11.851], [7.907, 1.689, 6.584], [6.867, 6.148, 5.789], [6.214, 0.381, 5.538], [9.511, 8.474, 2.885], [5.36, 2.722, 7.625], [6.881, 4.477, 1.464], [8.732, 7.562, 5.387], [6.216, 4.024, 3.152], [6.532, 7.521, 7.641], [2.888, 5.373, 0.648], [9.193, 1.133, 10.308], [10.645, 11.421, 9.683], [0.361, 2.11, 2.616]], "N": [[2.555, 5.242, 5.761], [2.549, 9.209, 8.802], [4.081, 3.354, 10.074], [2.409, 7.208, 2.376], [5.041, 4.08, 5.422], [7.188, 7.309, 3.405], [7.383, 9.506, 1.764], [1.172, 11.498, 10.038], [9.894, 7.292, 10.029], [12.022, 9.621, 8.317], [0.599, 7.157, 9.508], [2.59, 5.541, 8.63], [5.023, 6.299, 1.658], [4.502, 2.035, 3.454], [4.018, 7.284, 6.896], [5.768, 11.628, 2.623], [7.264, 0.578, 0.357], [5.449, 10.423, 0.151], [4.635, 6.7, 4.338], [2.774, 8.686, 4.707], [11.605, 9.328, 11.029], [1.324, 7.481, 6.857], [3.36, 4.568, 3.144], [5.222, 5.227, 8.196], [4.794, 8.859, 2.647]], "Si": [[8.882, 7.311, 11.49], [1.018, 4.239, 11.635], [8.468, 3.922, 11.301], [2.336, 10.938, 8.569], [0.417, 9.592, 0.42], [11.464, 7.655, 10.588], [4.229, 8.026, 5.393], [4.014, 4.917, 9.386], [11.198, 0.556, 6.66], [3.374, 5.85, 1.93], [12.055, 4.253, 7.766], [4.134, 10.265, 11.133], [5.737, 10.07, 1.822], [5.53, 7.261, 2.976], [7.892, 6.478, 4.785], [3.143, 1.894, 10.39], [4.187, 8.758, 9.32], [7.625, 10.96, 7.606], [1.058, 5.465, 9.466], [9.474, 2.81, 3.378], [11.761, 10.476, 9.782], [6.914, 11.171, 11.529], [1.99, 11.019, 11.677], [5.699, 3.086, 4.157], [4.4, 0.305, 3.376], [3.093, 2.865, 2.836], [3.066, 8.7, 2.975], [4.181, 12.052, 9.539], [10.417, 5.588, 6.841], [6.885, 2.123, 11.652], [1.198, 7.999, 5.156], [7.67, 0.416, 5.853], [2.607, 6.324, 7.075], [9.894, 2.45, 10.172], [11.743, 9.776, 5.163], [1.425, 3.906, 5.97], [2.743, 2.76, 0.484], [9.695, 5.473, 0.72], [9.558, 4.827, 4.723], [9.23, 6.882, 8.453], [0.782, 6.816, 3.016], [0.48, 10.823, 7.078], [8.086, 8.768, 3.146], [11.372, 2.851, 1.942], [11.667, 2.341, 11.663], [8.362, 9.527, 0.28], [3.911, 5.159, 4.697], [5.722, 4.028, 7.034], [1.11, 8.328, 8.346], [0.887, 1.269, 9.997], [5.234, 6.982, 8.083], [11.942, 5.067, 1.466], [7.088, 0.578, 2.107], [4.82, 3.372, 11.745], [11.04, 11.882, 4.352], [8.875, 0.545, 3.777], [11.42, 2.14, 8.393], [5.912, 5.227, 0.637], [6.484, 12.022, 9.394], [7.172, 5.912, 10.966]]}}, "structure_relaxed_by_dft": {"cubic_cell_side_angstrom": 12.088, "positions_angstrom": {"H": [[4.998, 9.556, 8.269], [11.201, 6.62, 6.153], [1.079, 8.325, 0.773], [6.85, 1.969, 10.199], [8.841, 8.063, 7.765], [10.606, 5.532, 3.939], [4.224, 5.838, 10.531], [5.287, 9.05, 5.445], [1.992, 2.352, 3.631], [6.299, 6.393, 9.924], [4.168, 11.774, 4.68], [6.76, 1.972, 2.384], [9.651, 10.247, 0.654], [8.421, 3.25, 2.427], [3.203, 0.068, 2.527], [7.169, 4.016, 6.9], [6.848, 2.358, 4.747], [9.863, 11.893, 7.239], [2.19, 2.634, 6.105], [11.688, 10.122, 1.56], [2.222, 0.142, 0.357], [8.881, 5.592, 2.045], [8.005, 9.715, 4.262], [8.039, 6.013, 8.731], [11.926, 7.92, 2.567], [0.042, 0.428, 3.652], [2.329, 9.876, 2.355], [6.9, 9.473, 6.912], [10.497, 9.257, 5.896], [0.546, 3.769, 4.742], [8.87, 10.261, 8.038], [11.724, 6.928, 11.866], [7.962, 1.538, 6.61], [6.849, 6.156, 5.759], [6.175, 0.377, 5.537], [9.518, 8.463, 2.842], [5.263, 2.704, 7.614], [6.881, 4.542, 1.528], [8.755, 7.542, 5.375], [6.244, 4.016, 3.147], [6.547, 7.495, 7.645], [2.856, 5.393, 0.625], [9.094, 1.17, 10.292], [10.618, 11.414, 9.729], [0.423, 2.123, 2.643]], "N": [[2.54, 5.241, 5.735], [2.531, 9.184, 8.822], [4.079, 3.372, 10.119], [2.401, 7.225, 2.381], [5.033, 4.093, 5.4], [7.174, 7.351, 3.403], [7.384, 9.51, 1.703], [1.17, 11.482, 10.061], [9.911, 7.256, 10.042], [12.008, 9.606, 8.346], [0.599, 7.129, 9.509], [2.584, 5.516, 8.614], [5.003, 6.342, 1.651], [4.525, 2.04, 3.44], [4.005, 7.271, 6.879], [5.791, 11.642, 2.592], [7.221, 0.631, 0.324], [5.46, 10.473, 0.097], [4.624, 6.727, 4.326], [2.753, 8.684, 4.691], [11.629, 9.304, 11.051], [1.31, 7.478, 6.85], [3.363, 4.58, 3.116], [5.21, 5.222, 8.176], [4.783, 8.899, 2.62]], "Si": [[8.879, 7.386, 11.506], [0.994, 4.215, 11.673], [8.525, 3.999, 11.403], [2.353, 10.926, 8.596], [0.426, 9.596, 0.442], [11.48, 7.632, 10.605], [4.213, 8.045, 5.39], [4.016, 4.913, 9.389], [11.095, 0.506, 6.792], [3.359, 5.871, 1.908], [12.055, 4.225, 7.762], [4.182, 10.266, 11.062], [5.743, 10.099, 1.767], [5.516, 7.304, 2.966], [7.881, 6.491, 4.761], [3.201, 1.859, 10.36], [4.201, 8.761, 9.265], [7.535, 10.67, 7.526], [1.062, 5.44, 9.463], [9.463, 2.789, 3.389], [11.741, 10.461, 9.808], [6.906, 11.256, 11.397], [2.041, 10.974, 11.677], [5.72, 3.087, 4.158], [4.422, 0.306, 3.357], [3.113, 2.869, 2.823], [3.061, 8.733, 2.954], [4.275, 12.022, 9.453], [10.412, 5.558, 6.833], [6.904, 2.227, 11.687], [1.183, 8.022, 5.164], [7.625, 0.279, 5.882], [2.596, 6.313, 7.061], [9.843, 2.463, 10.221], [11.715, 9.793, 5.209], [1.42, 3.904, 5.941], [2.775, 2.742, 0.474], [9.693, 5.579, 0.796], [9.53, 4.817, 4.708], [9.245, 6.827, 8.472], [0.774, 6.838, 3.016], [0.466, 10.823, 7.127], [8.094, 8.798, 3.095], [11.397, 2.845, 2.0], [11.619, 2.318, 11.721], [8.367, 9.625, 0.226], [3.91, 5.178, 4.673], [5.689, 3.998, 7.028], [1.094, 8.317, 8.355], [0.894, 1.265, 10.074], [5.235, 6.979, 8.062], [11.929, 5.082, 1.51], [7.119, 0.573, 2.074], [4.844, 3.41, 11.809], [11.026, 11.928, 4.452], [8.848, 0.526, 3.816], [11.39, 2.142, 8.461], [5.917, 5.264, 0.668], [6.605, 12.022, 9.191], [7.191, 5.943, 11.012]]}}, "run_times": ["melt and quenches on learned NEPs in LAMMPS, and an anneal on PET-MAD-S 1.6, 6 runs (130 to 133 atoms): 3,449 to 21,379 s each on 4 vCPUs (AMD EPYC, Intel Xeon).", "r²SCAN+rVV10 relaxation in VASP, 6 runs (130 to 133 atoms): 388 to 1,487 s each on 16 vCPUs (AMD EPYC, Intel Xeon).", "r²SCAN response to a field in VASP, 4 runs (130 to 133 atoms): 673 to 2,766 s each on 16 vCPUs (AMD EPYC, Intel Xeon).", "r²SCAN response to a field in VASP (again, by damped steps, as the Born charges had missed their sum rule) (133 atoms): 8,099 s on 16 vCPUs (AMD EPYC).", "r²SCAN+rVV10 force constants in VASP, 4 runs (130 to 133 atoms): 930 to 1,354 s each on 16 vCPUs (AMD EPYC).", "r²SCAN+rVV10 elastic constants in VASP, 6 runs (130 to 133 atoms): 960 to 1,880 s each on 16 vCPUs (AMD EPYC, Intel Xeon).", "HSE06 levels in VASP, 4 runs (130 to 133 atoms): 108 to 184 s each on 16 vCPUs (AMD EPYC, Intel Xeon).", "r²SCAN optical spectrum in VASP, 4 runs (130 to 133 atoms): 377 to 761 s each on 16 vCPUs (AMD EPYC, Intel Xeon)."]}